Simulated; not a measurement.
{"material": "amorphous Ta₀.₉Sm₀.₁O₂.₄ on monolayer WS₂", "family": "amorphous insulators on monolayer channels", "design": {"channel": "WS2", "host": "Ta", "guest": "Sm", "share": 0.1, "nitrogen": 0}, "what": "one cell of amorphous Ta₀.₉Sm₀.₁O₂.₄", "formula": "Sm3Ta27O72", "method": "Quenched from the melt with the learned potential PET-MAD, which also gave the vibrations, and relaxed with its cell in r²SCAN (our DFT code). The gap with vibrations is from one snapshot, so its difference from the gap at rest is noisy. A gap is at Γ. It passes over one filled level for every 20 anions, and up to as many empty ones that are spread over fewer than ten atoms. The optical permittivity is from r²SCAN in VASP.", "check_against_measurements": {"summary": "This method failed its check, against 20 barriers for holes by photoemission on MoS₂ and WS₂ of one or more layers. A change of insulator was 1.31 eV off (root mean square), where 0.5 was allowed and predicting no change gives 1.28. The values were 1.0 eV off, and the worst, one each of TiO₂ and ZnO, 2.5 eV. Three changes of channel on silica were 0.95 eV off, against 0.57. Six conduction edges by internal photoemission were from 0.4 eV too low to 1.4 eV too high. These figures are from before hydrogen was tethered to the anions in the melt. The channel's gap, which the barrier for electrons subtracts, is unchecked, as are the density, the permittivity and the bonds.", "properties": {}}, "known_limit": "Where our DFT code holds a lanthanide's 4f shell in the core, it uses pslibrary's PAW files with an added f projector. That projector was set by agreement with VASP, so a repeat in VASP isn't wholly independent.", "caveats": ["The learned potential treated Sm as Y. DFT has Sm with its 4f shell in the core, so the edges leave out any 4f levels.", "By our own rule, a cell is partly crystallised if its cations' strongest Bragg peak is over half a perfect crystal's. Glassy ones have 0.15 to 0.4 of it, and some lie between.", "The hybrid's gaps of these glasses can miss those of real films by about 2 eV either way. Silica's is 9.9 eV against a measured 8.9 (Afanas'ev and Stesmans, 2000)."], "quench_ps": 13.8, "partly_crystallised": false, "density_g_cm3": 6.831, "optical_permittivity_zz": 3.862, "gap_ev": {"r2scan": 4.106, "hse06": 5.169, "dielectric_dependent_pbe0": 6.019, "dielectric_dependent_pbe0_with_vibrations": 5.572}, "cations": {"Sm": {"anions_around": 6.333, "median_bond_angstrom": 2.325}, "Ta": {"anions_around": 5.481, "median_bond_angstrom": 1.942}}, "largest_force_left_ev_angstrom": 0.039, "structure_from_learned_potential": {"lattice_angstrom": [[11.672, 0.0, 0.0], [0.0, 11.672, 0.0], [0.0, 0.0, 11.672]], "sites_fractional": [["O", 0.6292, 0.171, 0.288], ["Ta", 0.2561, 0.2574, 0.5178], ["Ta", 0.011, 0.409, 0.171], ["O", 0.9195, 0.7412, 0.6001], ["Ta", 0.3736, 0.7383, 0.3636], ["O", 0.7629, 0.4175, 0.6703], ["O", 0.6384, 0.9195, 0.6936], ["Ta", 0.2352, 0.3866, 0.9614], ["O", 0.0935, 0.7333, 0.4567], ["O", 0.5961, 0.4353, 0.0547], ["Ta", 0.5567, 0.9966, 0.2675], ["O", 0.1406, 0.3478, 0.8486], ["O", 0.3537, 0.0102, 0.0105], ["O", 0.0217, 0.6734, 0.9974], ["O", 0.2511, 0.0306, 0.7882], ["Ta", 0.5067, 0.3035, 0.3406], ["O", 0.2795, 0.7619, 0.9541], ["O", 0.4506, 0.0444, 0.6492], ["Ta", 0.0735, 0.7781, 0.6418], ["O", 0.7724, 0.0394, 0.9231], ["O", 0.8958, 0.9207, 0.1037], ["Ta", 0.6904, 0.1348, 0.0075], ["O", 0.4393, 0.2764, 0.1929], ["O", 0.6946, 0.2749, 0.9165], ["O", 0.019, 0.2585, 0.2226], ["O", 0.9968, 0.1332, 0.5295], ["O", 0.3108, 0.8311, 0.7616], ["O", 0.7398, 0.1741, 0.6567], ["O", 0.2528, 0.1073, 0.567], ["O", 0.1668, 0.6519, 0.6942], ["Ta", 0.9234, 0.5654, 0.9408], ["O", 0.1193, 0.9488, 0.9822], ["Ta", 0.8549, 0.9347, 0.2501], ["O", 0.3928, 0.3714, 0.9223], ["O", 0.1607, 0.9027, 0.5813], ["O", 0.705, 0.8768, 0.2706], ["O", 0.0215, 0.5266, 0.2752], ["Ta", 0.6533, 0.7296, 0.366], ["O", 0.6322, 0.6317, 0.2238], ["Ta", 0.1111, 0.8555, 0.3476], ["O", 0.9608, 0.4262, 0.0157], ["O", 0.5214, 0.6623, 0.4342], ["O", 0.7913, 0.1971, 0.1166], ["O", 0.7986, 0.5787, 0.0599], ["O", 0.9337, 0.8319, 0.3403], ["Ta", 0.29, 0.6663, 0.7956], ["Ta", 0.2549, 0.9257, 0.9167], ["O", 0.4158, 0.0557, 0.223], ["O", 0.4623, 0.4508, 0.3852], ["Ta", 0.3913, 0.1562, 0.0873], ["Ta", 0.5536, 0.3593, 0.907], ["O", 0.0544, 0.8369, 0.7825], ["Ta", 0.0087, 0.1679, 0.373], ["O", 0.9661, 0.0671, 0.789], ["O", 0.3169, 0.6318, 0.4757], ["Ta", 0.8986, 0.1182, 0.6612], ["O", 0.8728, 0.2737, 0.3944], ["O", 0.2607, 0.2356, 0.0424], ["Ta", 0.5452, 0.9406, 0.5638], ["O", 0.1453, 0.2581, 0.4017], ["O", 0.9358, 0.2805, 0.702], ["O", 0.5162, 0.1883, 0.988], ["O", 0.6679, 0.8361, 0.4931], ["O", 0.1196, 0.7906, 0.2085], ["Ta", 0.6867, 0.5503, 0.7285], ["Ta", 0.6977, 0.5034, 0.1563], ["O", 0.1649, 0.4522, 0.1009], ["O", 0.4093, 0.8558, 0.5522], ["Sm", 0.9394, 0.9296, 0.915], ["O", 0.8507, 0.9695, 0.6057], ["Ta", 0.7718, 0.2552, 0.2689], ["Ta", 0.4302, 0.5253, 0.534], ["O", 0.2551, 0.5516, 0.9133], ["Sm", 0.1914, 0.6606, 0.0915], ["Ta", 0.7772, 0.8327, 0.663], ["Ta", 0.0357, 0.3999, 0.6969], ["O", 0.9973, 0.485, 0.5688], ["O", 0.3973, 0.6029, 0.7015], ["O", 0.3853, 0.2299, 0.4163], ["O", 0.5733, 0.4842, 0.6056], ["Ta", 0.6499, 0.3043, 0.6317], ["O", 0.5424, 0.2967, 0.7488], ["O", 0.6213, 0.026, 0.118], ["Ta", 0.3018, 0.9703, 0.6471], ["O", 0.6555, 0.3807, 0.2783], ["O", 0.5789, 0.5071, 0.8412], ["O", 0.0691, 0.0194, 0.331], ["O", 0.5649, 0.0288, 0.429], ["Sm", 0.9556, 0.6072, 0.4372], ["O", 0.838, 0.4044, 0.1997], ["O", 0.7753, 0.6403, 0.4021], ["O", 0.0041, 0.5171, 0.8077], ["O", 0.8569, 0.0898, 0.3016], ["O", 0.5998, 0.2811, 0.4848], ["O", 0.7975, 0.5905, 0.8352], ["O", 0.6858, 0.6889, 0.6547], ["O", 0.3278, 0.6699, 0.2328], ["O", 0.5018, 0.8402, 0.3027], ["O", 0.1616, 0.3219, 0.6315], ["O", 0.2728, 0.8653, 0.3679], ["O", 0.3491, 0.3944, 0.5659], ["O", 0.8229, 0.8269, 0.8088]]}, "structure_after_r2scan": {"lattice_angstrom": [[11.972, 0.037, -0.12], [0.037, 11.395, -0.096], [-0.12, -0.096, 11.563]], "sites_fractional": [["O", 0.6299, 0.1711, 0.2854], ["Ta", 0.2546, 0.2597, 0.509], ["Ta", 0.0078, 0.4046, 0.1654], ["O", 0.9287, 0.743, 0.6087], ["Ta", 0.3767, 0.7517, 0.3631], ["O", 0.7587, 0.4159, 0.6657], ["O", 0.6479, 0.9299, 0.6979], ["Ta", 0.2406, 0.3797, 0.9629], ["O", 0.1008, 0.7191, 0.4676], ["O", 0.6024, 0.4349, 0.0512], ["Ta", 0.566, 0.0012, 0.2659], ["O", 0.1441, 0.3402, 0.8505], ["O", 0.3552, 0.0052, 0.9924], ["O", 0.0072, 0.6924, 0.9933], ["O", 0.2427, 0.035, 0.7768], ["Ta", 0.5046, 0.3036, 0.3345], ["O", 0.2703, 0.763, 0.9479], ["O", 0.4485, 0.0416, 0.6612], ["Ta", 0.0789, 0.7757, 0.6462], ["O", 0.7749, 0.0297, 0.9268], ["O", 0.8968, 0.9184, 0.1262], ["Ta", 0.6914, 0.1302, 0.0045], ["O", 0.4477, 0.2792, 0.1812], ["O", 0.6933, 0.2703, 0.9113], ["O", 0.0086, 0.2514, 0.2191], ["O", 0.9956, 0.1387, 0.5363], ["O", 0.3111, 0.8287, 0.752], ["O", 0.7416, 0.1718, 0.6544], ["O", 0.2623, 0.103, 0.5494], ["O", 0.1679, 0.6411, 0.6951], ["Ta", 0.9176, 0.5714, 0.9392], ["O", 0.1244, 0.9612, 0.9942], ["Ta", 0.8671, 0.9338, 0.275], ["O", 0.3964, 0.365, 0.9242], ["O", 0.156, 0.9029, 0.5745], ["O", 0.7131, 0.8857, 0.2853], ["O", 0.026, 0.527, 0.2677], ["Ta", 0.6499, 0.7313, 0.3655], ["O", 0.6296, 0.642, 0.2162], ["Ta", 0.1087, 0.85, 0.3668], ["O", 0.954, 0.427, 0.0126], ["O", 0.5216, 0.6658, 0.4336], ["O", 0.7862, 0.1977, 0.1192], ["O", 0.7993, 0.5839, 0.0617], ["O", 0.934, 0.8124, 0.3594], ["Ta", 0.2912, 0.6625, 0.7941], ["Ta", 0.2417, 0.9275, 0.9061], ["O", 0.4242, 0.0537, 0.2157], ["O", 0.4631, 0.4543, 0.3804], ["Ta", 0.3997, 0.1486, 0.0779], ["Ta", 0.5528, 0.3556, 0.9031], ["O", 0.0818, 0.8432, 0.7917], ["Ta", 0.998, 0.1745, 0.3793], ["O", 0.9598, 0.062, 0.7951], ["O", 0.3208, 0.6406, 0.4702], ["Ta", 0.8977, 0.1191, 0.6662], ["O", 0.8763, 0.2898, 0.3979], ["O", 0.2667, 0.2277, 0.0425], ["Ta", 0.5474, 0.9469, 0.5676], ["O", 0.1388, 0.2575, 0.3977], ["O", 0.9373, 0.2834, 0.7115], ["O", 0.5213, 0.1814, 0.979], ["O", 0.6652, 0.8394, 0.4986], ["O", 0.1134, 0.7851, 0.2248], ["Ta", 0.6806, 0.549, 0.7258], ["Ta", 0.6989, 0.5087, 0.1552], ["O", 0.1605, 0.4443, 0.0967], ["O", 0.4158, 0.8583, 0.5428], ["Sm", 0.945, 0.9189, 0.9324], ["O", 0.8542, 0.9686, 0.5981], ["Ta", 0.7708, 0.2611, 0.2709], ["Ta", 0.4293, 0.5308, 0.5299], ["O", 0.2603, 0.546, 0.9129], ["Sm", 0.1857, 0.6608, 0.0933], ["Ta", 0.7783, 0.8368, 0.6626], ["Ta", 0.0424, 0.3972, 0.7024], ["O", 0.0009, 0.4797, 0.5732], ["O", 0.3982, 0.6026, 0.6985], ["O", 0.3801, 0.2373, 0.4038], ["O", 0.5698, 0.482, 0.6036], ["Ta", 0.6471, 0.3012, 0.6284], ["O", 0.541, 0.2906, 0.7432], ["O", 0.6207, 0.0211, 0.1137], ["Ta", 0.3034, 0.9703, 0.6414], ["O", 0.6554, 0.3857, 0.2778], ["O", 0.5766, 0.5074, 0.8392], ["O", 0.0364, 0.0083, 0.3363], ["O", 0.5603, 0.0357, 0.4342], ["Sm", 0.9493, 0.6027, 0.4347], ["O", 0.8377, 0.4097, 0.2028], ["O", 0.7652, 0.6337, 0.4021], ["O", 0.0067, 0.52, 0.8129], ["O", 0.8465, 0.0984, 0.316], ["O", 0.5976, 0.2778, 0.4795], ["O", 0.7938, 0.584, 0.8345], ["O", 0.691, 0.69, 0.6536], ["O", 0.3301, 0.6815, 0.2295], ["O", 0.5067, 0.8439, 0.3011], ["O", 0.1648, 0.316, 0.6309], ["O", 0.2674, 0.8732, 0.3704], ["O", 0.3413, 0.4026, 0.5555], ["O", 0.8318, 0.8208, 0.8072]]}, "run_times": ["r²SCAN and HSE06 on the channel in our DFT code, 2 runs (3 to 12 atoms): 22 to 28 s each on 16 vCPUs (AMD EPYC, Intel Xeon).", "melt, quench and vibrations of the glass with PET-MAD, 6 runs (102 atoms): 1,715 to 2,418 s each on 4 vCPUs (AMD EPYC).", "r²SCAN relaxation of the glass in our DFT code, 6 runs (102 atoms): 250 to 516 s each on 16 vCPUs (AMD EPYC, Intel Xeon).", "levels of the glass in our DFT code, once with HSE06 and twice with dielectric-dependent PBE0, 6 runs (102 atoms): 305 to 469 s each on 16 vCPUs (AMD EPYC, Intel Xeon).", "melt and quench of the film with PET-MAD, 16 runs (114 atoms): 1,420 to 2,032 s each on 4 vCPUs (AMD EPYC).", "relaxation of the sheet on the film with PET-MAD and D3, 16 runs (150 atoms): 316 to 597 s each on 4 vCPUs (AMD EPYC).", "r²SCAN+rVV10 relaxation of the stack in our DFT code, 16 runs (150 atoms): 61 to 243 s each on 16 vCPUs (AMD EPYC, Intel Xeon)."]}